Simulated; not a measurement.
{"material": "amorphous SiO₂/largely crystalline HfO₂ with an oxide layer of 50% Al and 50% Eu", "family": "dipole layers between amorphous silica and largely crystalline hafnia", "design": {"dopant": "Eu", "codopant": "Al", "share": 50}, "added_cations_1e14_per_cm2": {"Al": 3.63, "Eu": 3.63}, "method": "Learned potentials made this structure. NEP89 quenched the two films, and PET-MAD relaxed them, and then, with every mass set to 25 u, melted the middle of the stack at 5000 K, held it at 3200 K for 4.5 ps, cooled it to 1400 K in 9 ps and then to 100 K, and relaxed it. r²SCAN in VASP at 420 eV (PAW, Γ point, dipole correction) then relaxed it for up to 12 steps, towards 0.12 eV/Å. Atoms tagged 0 stayed where the potentials put them, and those tagged 2 moved as one body. A threshold shift is the vacuum step of a blank, which is the same stack with a layer of HfO₂, less this stack's. The learned potential is poor for open 4f shells, so it melted Y in place of Eu, and only the DFT relaxation tells the two apart. There Eu is trivalent, with its 4f electrons held in the core, so their levels are left out of the gap. Our DFT code has no PAW file of Eu, Gd or Yb with 4f in the core, so VASP calculated these cells. The undoped ones are our DFT code's.", "check_against_measurements": "This method missed its check: for six elements, differences between mean shifts were 0.32 V off, where 0.25 was allowed and predicting no change gives 0.44. That supports a large change's direction, and not its size. The other quantities are unchecked. Measured with Al alone, in other stacks: +40 mV for each 10¹⁴/cm² (Suarez-Segovia et al., IEEE Electron Device Letters), and +0.12 V for 0.56 nm of its oxide (Zheng et al., IEEE Transactions on Electron Devices, 2022). No measured shift was compared for Eu.", "limits": "There is no silicon channel, gate metal or fixed charge, and the layer was put at the interface by hand. The potentials have no explicit long-range electrostatics. PET-MAD's energies favour large dipoles more than r²SCAN's do, so it probably exaggerates differences between layers. The slab's free faces can set its gap. The melt's height is fixed by an assumed volume for each oxide, which the added thickness mostly repeats.", "note": "This is one small glass. Its step scatters from glass to glass by 0.6 to 1.2 V, depending on the layer, so only the mean of many is a prediction. A state's shares are of its weight inside VASP's PAW spheres, and another division would give other shares.", "zero_of_the_shifts": "The blank only adds HfO₂ to HfO₂, which should shift nothing, yet its vacuum step lies 0.26 ± 0.05 V from that of the stack with no layer, for an unknown cause. So the zero of these shifts is unsure by about that much, and those from the blank were mostly more negative than the measured ones. This layer's mean shift is negative from the blank and positive from the stack with no layer, so the calculation doesn't show which way it moves a threshold.", "threshold_shift_of_all_cells_V": {"mean": -0.202, "standard_error": 0.072, "cells": 128, "mean_from_the_stack_with_no_layer": 0.062}, "r2SCAN": {"vacuum_step_hafnia_less_silica_eV": -1.592, "slab_gap_eV": 4.222, "highest_filled_state_shares": {"Si": 0.0, "O": 0.95, "Hf": 0.02, "Al": 0.0, "Eu": 0.02}, "lowest_empty_state_shares": {"Si": 0.0, "O": 0.15, "Hf": 0.85, "Al": 0.0, "Eu": 0.0}, "threshold_shift_V": -0.274, "largest_force_left_eV_per_angstrom": 0.088, "dopants": {"Al": {"effective_coordination_number": 4.16, "oxygen_bond_angstrom": 1.774, "share_of_its_oxygens_on_Si": 0.29, "share_of_its_oxygens_on_Hf": 0.5}, "Eu": {"effective_coordination_number": 5.69, "oxygen_bond_angstrom": 2.349, "share_of_its_oxygens_on_Si": 0.45, "share_of_its_oxygens_on_Hf": 0.45}}, "Si_O_Si_bridges": 44, "oxygens_on_one_Si": 8, "O_O_bonds": 0}, "structure_from_the_learned_potentials": {"cell_angstrom": [10.5, 10.5, 29.0], "elements": "Si O O O O Si O Si O O O O O O O O Si O O O O Si Si O Si Si Si Si O O O O O O O O O Si O O O Si Si O O O Si O Si Si Si Si O O Si O O O O O O O Si Si O O Si Si O Si O O O O O O O Hf O O O O O O Hf Hf Hf Hf Hf Hf Hf O O Hf Hf Hf Hf Hf Hf Hf Hf Hf Hf O O O O O Hf O O O Hf O O Hf O O O O O O O O O O O O O Hf O O Hf O O O O O Hf O O O O O Al Eu O O Al O Eu Eu O O O O O O O O Eu O Al Al", "tags": "00000110011001011111111110001000100000011011111001110100100101001111111022111212111212111222212111111221221221112122111222122212221122221112211211111111111111111111", "positions_angstrom": [[9.438, 1.567, 7.575], [3.667, 6.087, 7.734], [10.252, 8.343, 5.954], [7.912, 2.169, 7.727], [0.241, 3.894, 8.856], [9.488, 8.278, 12.897], [5.012, 4.51, 13.491], [0.986, 3.529, 7.482], [6.335, 0.138, 7.489], [5.943, 6.384, 12.103], [4.012, 2.194, 10.837], [3.45, 8.221, 9.257], [4.907, 9.695, 5.597], [1.524, 1.919, 10.954], [9.073, 8.654, 8.453], [3.602, 5.352, 11.297], [2.307, 6.243, 11.706], [6.18, 1.687, 12.216], [0.295, 3.654, 13.241], [2.654, 7.847, 11.676], [2.037, 5.919, 13.254], [6.053, 7.465, 10.868], [9.756, 0.734, 12.833], [1.12, 5.787, 10.672], [10.346, 5.05, 9.95], [6.342, 1.71, 7.844], [2.511, 9.424, 8.667], [1.383, 8.343, 6.158], [9.145, 9.86, 13.404], [2.467, 2.821, 7.605], [5.47, 8.047, 7.538], [5.261, 2.635, 7.028], [8.84, 2.075, 12.776], [9.355, 0.16, 6.794], [1.267, 4.969, 6.808], [10.402, 2.577, 6.719], [9.43, 6.233, 9.194], [3.481, 10.419, 6.009], [10.253, 1.352, 8.968], [1.656, 10.178, 9.759], [5.425, 6.563, 9.672], [2.72, 5.62, 6.488], [5.027, 4.972, 11.945], [9.468, 4.267, 11.095], [6.106, 1.835, 9.442], [5.165, 8.762, 11.222], [2.902, 1.546, 11.758], [7.583, 8.795, 6.209], [6.082, 9.27, 6.674], [5.626, 2.358, 10.887], [3.787, 8.952, 12.108], [9.018, 7.719, 9.815], [2.229, 6.995, 5.724], [0.293, 8.045, 13.907], [9.071, 9.065, 6.865], [2.196, 9.582, 5.439], [3.164, 10.456, 11.984], [1.453, 8.596, 7.764], [3.56, 4.339, 5.821], [7.501, 7.864, 10.36], [3.37, 10.364, 7.649], [9.81, 8.084, 11.252], [4.518, 7.212, 8.546], [3.714, 2.834, 6.508], [10.143, 0.305, 11.341], [2.692, 2.315, 13.183], [1.306, 2.612, 13.969], [9.294, 3.704, 12.608], [4.248, 8.695, 13.601], [0.624, 0.833, 10.186], [5.853, 3.985, 10.979], [3.457, 1.497, 5.578], [0.245, 9.644, 21.535], [3.75, 1.87, 21.743], [2.046, 5.667, 19.366], [10.172, 0.306, 17.309], [7.267, 8.182, 17.96], [7.248, 0.398, 23.124], [6.442, 4.32, 15.555], [7.244, 9.644, 21.536], [5.462, 3.337, 19.943], [5.194, 6.986, 15.682], [2.083, 3.197, 19.892], [5.496, 6.805, 23.554], [7.213, 4.382, 19.523], [3.748, 0.396, 23.122], [8.631, 1.594, 17.753], [7.355, 9.588, 19.454], [1.975, 6.797, 17.706], [1.996, 8.235, 22.019], [8.997, 2.988, 22.039], [8.995, 4.362, 23.508], [1.998, 1.548, 23.559], [9.043, 7.021, 18.053], [5.497, 8.235, 22.019], [0.166, 9.728, 19.249], [2.246, 1.753, 17.853], [5.511, 0.832, 16.767], [5.372, 7.266, 17.716], [3.792, 4.445, 19.269], [3.52, 9.626, 19.439], [7.246, 5.654, 23.134], [3.746, 5.655, 23.133], [5.443, 8.742, 19.799], [8.996, 6.804, 23.554], [5.495, 9.609, 23.486], [8.749, 5.73, 19.488], [1.994, 4.362, 23.508], [5.498, 2.986, 22.04], [3.581, 8.179, 18.002], [5.772, 5.758, 18.992], [0.481, 1.115, 13.921], [0.246, 5.654, 23.132], [7.487, 1.331, 16.041], [3.744, 4.394, 21.554], [0.247, 0.398, 23.122], [1.795, 0.422, 19.312], [8.272, 7.401, 13.373], [5.155, 9.525, 16.217], [0.245, 4.396, 21.552], [5.496, 4.363, 23.508], [7.247, 4.396, 21.553], [1.852, 8.46, 19.883], [0.247, 1.873, 21.744], [8.999, 9.607, 23.487], [1.995, 6.804, 23.552], [9.002, 0.403, 19.496], [3.747, 7.118, 21.737], [0.246, 7.118, 21.736], [8.997, 8.233, 22.019], [0.569, 3.042, 17.814], [9.071, 3.178, 19.905], [1.998, 2.987, 22.039], [8.998, 1.547, 23.561], [7.246, 7.117, 21.736], [7.248, 1.872, 21.745], [6.852, 0.683, 18.369], [3.629, 3.22, 17.667], [0.298, 4.306, 19.445], [5.499, 1.547, 23.561], [1.998, 9.609, 23.487], [3.769, 5.717, 17.464], [9.071, 8.384, 19.808], [3.742, 9.643, 21.534], [7.967, 4.4, 16.392], [6.748, 2.532, 14.115], [1.724, 3.232, 15.399], [2.408, 8.114, 15.554], [0.486, 4.24, 16.376], [8.067, 4.378, 13.38], [6.828, 6.144, 14.253], [4.127, 4.156, 15.637], [4.125, 0.676, 18.318], [0.077, 5.549, 17.79], [7.615, 3.441, 17.82], [4.915, 2.111, 15.379], [8.103, 6.153, 16.493], [9.427, 3.674, 15.841], [0.282, 8.232, 17.642], [2.243, 0.588, 16.3], [0.744, 9.839, 15.658], [1.449, 5.767, 15.89], [1.511, 6.914, 14.54], [4.174, 8.434, 15.272]]}, "structure_after_r2SCAN": {"cell_angstrom": [10.5, 10.5, 29.0], "elements": "Si O O O O Si O Si O O O O O O O O Si O O O O Si Si O Si Si Si Si O O O O O O O O O Si O O O Si Si O O O Si O Si Si Si Si O O Si O O O O O O O Si Si O O Si Si O Si O O O O O O O Hf O O O O O O Hf Hf Hf Hf Hf Hf Hf O O Hf Hf Hf Hf Hf Hf Hf Hf Hf Hf O O O O O Hf O O O Hf O O Hf O O O O O O O O O O O O O Hf O O Hf O O O O O Hf O O O O O Al Eu O O Al O Eu Eu O O O O O O O O Eu O Al Al", "tags": "00000110011001011111111110001000100000011011111001110100100101001111111022111212111212111222212111111221221221112122111222122212221122221112211211111111111111111111", "positions_angstrom": [[9.438, 1.567, 7.575], [3.667, 6.087, 7.734], [10.252, 8.343, 5.954], [7.912, 2.169, 7.727], [0.241, 3.894, 8.856], [9.344, 8.145, 12.86], [4.892, 4.423, 13.419], [0.986, 3.529, 7.482], [6.335, 0.138, 7.489], [5.886, 6.275, 12.046], [3.922, 2.062, 10.793], [3.45, 8.221, 9.257], [4.907, 9.695, 5.597], [1.431, 1.811, 11.055], [9.073, 8.654, 8.453], [3.539, 5.289, 11.219], [2.264, 6.162, 11.712], [6.075, 1.539, 12.166], [0.198, 3.571, 13.165], [2.614, 7.768, 11.703], [2.028, 5.777, 13.258], [6.032, 7.408, 10.87], [9.695, 0.628, 12.742], [1.048, 5.742, 10.711], [10.297, 5.024, 9.95], [6.342, 1.71, 7.844], [2.511, 9.424, 8.667], [1.383, 8.343, 6.158], [9.164, 9.755, 13.407], [2.467, 2.821, 7.605], [5.47, 8.047, 7.538], [5.261, 2.635, 7.028], [8.775, 1.963, 12.666], [9.355, 0.16, 6.794], [1.267, 4.969, 6.808], [10.402, 2.577, 6.719], [9.43, 6.233, 9.194], [3.481, 10.419, 6.009], [10.253, 1.352, 8.968], [1.661, 10.168, 9.763], [5.411, 6.528, 9.654], [2.72, 5.62, 6.488], [4.953, 4.889, 11.878], [9.378, 4.22, 11.045], [6.07, 1.769, 9.426], [5.137, 8.694, 11.257], [2.855, 1.443, 11.786], [7.583, 8.795, 6.209], [6.082, 9.27, 6.674], [5.539, 2.253, 10.855], [3.763, 8.853, 12.155], [8.98, 7.699, 9.793], [2.229, 6.995, 5.724], [0.076, 7.738, 13.872], [9.071, 9.065, 6.865], [2.196, 9.582, 5.439], [3.128, 10.363, 12.062], [1.453, 8.596, 7.764], [3.56, 4.339, 5.821], [7.458, 7.836, 10.318], [3.37, 10.364, 7.649], [9.745, 8.013, 11.246], [4.518, 7.212, 8.546], [3.714, 2.834, 6.508], [10.032, 0.171, 11.248], [2.649, 2.276, 13.185], [1.2, 2.52, 13.888], [9.186, 3.611, 12.541], [4.246, 8.544, 13.636], [0.575, 0.767, 10.184], [5.764, 3.874, 10.934], [3.457, 1.497, 5.578], [-0.032, 9.232, 21.399], [3.472, 1.458, 21.607], [1.752, 5.27, 19.335], [9.922, 0.012, 17.32], [7.013, 7.807, 17.887], [6.971, -0.015, 22.988], [6.265, 4.093, 15.513], [6.967, 9.231, 21.401], [5.2, 2.961, 19.823], [4.93, 6.751, 15.723], [1.807, 2.794, 19.779], [5.219, 6.392, 23.419], [6.927, 4.035, 19.403], [3.47, -0.016, 22.986], [8.393, 1.275, 17.842], [7.084, 9.22, 19.348], [1.714, 6.516, 17.775], [1.719, 7.823, 21.883], [8.72, 2.576, 21.903], [8.718, 3.95, 23.372], [1.72, 1.135, 23.423], [8.804, 6.685, 17.995], [5.219, 7.822, 21.883], [-0.105, 9.371, 19.156], [2.012, 1.465, 17.842], [5.302, 0.615, 16.77], [5.082, 6.975, 17.736], [3.542, 4.102, 19.186], [3.241, 9.312, 19.324], [6.968, 5.242, 22.998], [3.468, 5.242, 22.997], [5.16, 8.346, 19.65], [8.718, 6.391, 23.418], [5.218, 9.196, 23.35], [8.486, 5.334, 19.392], [1.717, 3.95, 23.372], [5.22, 2.574, 21.904], [3.288, 7.925, 17.868], [5.514, 5.405, 18.944], [0.422, 1.024, 13.801], [-0.031, 5.241, 22.996], [7.294, 1.02, 16.088], [3.467, 3.982, 21.418], [-0.03, -0.015, 22.986], [1.531, 0.033, 19.221], [8.012, 7.42, 13.265], [4.948, 9.312, 16.26], [-0.032, 3.983, 21.417], [5.219, 3.95, 23.372], [6.97, 3.984, 21.417], [1.59, 8.039, 19.732], [-0.031, 1.46, 21.608], [8.722, 9.195, 23.351], [1.718, 6.391, 23.417], [8.733, -0.004, 19.478], [3.469, 6.706, 21.602], [-0.032, 6.705, 21.6], [8.719, 7.821, 21.884], [0.322, 2.742, 17.695], [8.801, 2.728, 19.756], [1.721, 2.574, 21.903], [8.72, 1.134, 23.425], [6.969, 6.705, 21.6], [6.971, 1.46, 21.609], [6.589, 0.39, 18.403], [3.394, 2.919, 17.599], [0.023, 3.939, 19.329], [5.222, 1.134, 23.426], [1.72, 9.197, 23.352], [3.5, 5.456, 17.509], [8.8, 8.006, 19.715], [3.464, 9.23, 21.398], [7.809, 4.143, 16.305], [6.681, 2.279, 14.123], [1.552, 3.079, 15.35], [2.206, 7.972, 15.43], [0.274, 4.012, 16.296], [7.951, 4.258, 13.318], [6.658, 6.025, 14.251], [3.916, 3.94, 15.514], [3.872, 0.396, 18.306], [-0.172, 5.228, 17.74], [7.436, 3.159, 17.706], [4.768, 1.868, 15.343], [7.965, 5.895, 16.372], [9.246, 3.46, 15.672], [-0.002, 7.904, 17.578], [2.015, 0.384, 16.248], [0.484, 9.629, 15.544], [1.224, 5.584, 15.886], [1.348, 6.7, 14.526], [3.973, 8.237, 15.288]]}, "run_times": ["melt and quench of 2 cells with the learned potential PET-MAD, 64 runs (164 atoms): 2,429 to 6,359 s each on 4 vCPUs (AMD EPYC, Intel Xeon).", "r²SCAN relaxation in VASP, 128 runs (164 atoms): 1,006 to 4,947 s each on 16 vCPUs (AMD EPYC, Intel Xeon).", "HSE06 single point in VASP, 4 runs (164 atoms): 1,212 to 1,855 s each on 16 vCPUs (AMD EPYC)."]}